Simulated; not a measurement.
{"formula": "La3Y4In4", "space_group": "Immm", "property": "Bader charges", "method": {"name": "r²SCAN, with Bader's analysis of the density", "program": "our DFT code", "known_error": "In our tests on over 100 crystals, our DFT code's and VASP's mean charges of an element differed by 0.01 e in the median, and by about 0.3 e at most, in perchlorates, where our DFT code's match a calculation with all the electrons."}, "notes": ["Sites are numbered by element in the order of the structure's list, and are given only where an element's atoms differ by 0.05 e or more.", "A Bader charge is not an oxidation state: in a salt it's usually smaller, and in an alloy it also counts how the atoms share the space.", "Our own script averages the atoms' charges, and gives any maximum of the density on a bond between two like atoms of a non-metal or metalloid to those atoms.", "Electrons between the atoms, as in an electride, count as an atom's unless the density has a maximum there."], "caution": "The crystal's structure or ground state is in some doubt; see the notes after the results.", "structure": {"cell": {"a": 5.003, "b": 8.338, "c": 17.029}, "sites": [["La", "2a", 0, 0, 0], ["La", "4j", 0.5, 0, 0.3872], ["Y", "8l", 0, 0.2928, 0.3276], ["In", "4h", 0, 0.182, 0.5], ["In", "4i", 0, 0, 0.2116]], "relaxed_in": "r²SCAN", "starting_structure": "a calculated one from the Alexandria database"}, "values": {"mean_charges_e": {"La": 1.2, "Y": 1.27, "In": -2.17}, "charges_of_unlike_sites_e": {"La1": 1.44, "La2": 1.09, "In1": -1.78, "In2": -2.56}, "mean_basin_volumes_Å3": {"La": 29.7, "Y": 21.3, "In": 45.3}}, "ground_state": {"method": "r²SCAN", "program": "our DFT code", "energy_above_hull_meV_per_atom": 90, "magnetic_order": "ferromagnetic"}, "notes_on_the_results": {"notes": ["The remaining notes are on the crystal's structure and ground state.", "DFT often gives a metal weak moments that the real one lacks, so this one's may not be real."]}, "run_times": {"this_property": ["Our DFT code, r²SCAN single point with Bader charges (11 atoms, 240 k-points, spin-polarised): 30 s on 16 vCPUs (AMD EPYC)."]}}